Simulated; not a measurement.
{"formula": "Sc2ZrN2", "space_group": "Immm", "property": "electric field gradients and quadrupole couplings", "method": {"name": "r²SCAN", "program": "dft", "known_error": "In our tests on 74 crystals, 83 quadrupole couplings of various elements lay typically 10% from the measured ones, and within 25% four times in five, though small ones can be far off."}, "notes": ["The gradients are for atoms at rest. Vzz is the tensor's principal value of largest size. A coupling is the size of eQVzz/h, for the isotope's tabulated quadrupole moment Q (Stone, IAEA, INDC(NDS)-0833, 2021)."], "caution": "Some of these results are doubtful; see the notes after them.", "structure": {"cell": {"a": 3.223, "b": 4.477, "c": 9.833}, "sites": [["Sc", "4i", 0, 0, 0.3174], ["Zr", "2a", 0, 0, 0], ["N", "4j", 0.5, 0, 0.1652]], "relaxed_in": "r²SCAN", "starting_structure": "a calculated one from the Alexandria database"}, "values": {"sites": {"Sc": {"Vzz_1e21_V_per_m2": -2.11, "asymmetry": 0.15, "Vzz_axis": "along b (towards a neighbouring N)", "isotope": "45Sc", "quadrupole_coupling_size_MHz": 11.2, "highest_NQR_line_MHz": 2.4}, "Zr": {"Vzz_1e21_V_per_m2": 15.7, "asymmetry": 0.0, "isotope": "91Zr", "quadrupole_coupling_size_MHz": 66.9, "highest_NQR_line_MHz": 20.1}, "N": {"Vzz_1e21_V_per_m2": -0.31, "asymmetry": 0.51, "isotope": "14N", "quadrupole_coupling_size_MHz": 0.151, "highest_NQR_line_MHz": 0.132}}}, "ground_state": {"method": "r²SCAN", "program": "dft", "energy_above_hull_meV_per_atom": 68, "magnetic_order": "none"}, "notes_on_the_results": {"notes": ["At Zr and N, a coarser mesh of k-points may change the gradient by up to a quarter, or by 0.04 × 10²¹ V/m² where it is small."]}, "run_times": {"this_property": ["r²SCAN single point with electric field gradients (5 atoms, 6,000 k-points): 9 s on 16 vCPUs (AMD EPYC).", "r²SCAN single point with electric field gradients (5 atoms, 2,560 k-points): 17 s on 4 vCPUs (AMD EPYC).", "Together these used 3.5 vCPU-minutes."]}}